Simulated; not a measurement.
{"formula": "SrCoAs2O7", "space_group": "P2_1/c", "property": "refractive index and optical absorption", "method": {"name": "r²SCAN+U by independent particles, moved to HSE06's gap, without excitons, local fields, phonons or spin–orbit coupling", "program": "dft", "known_error": "We have no test on magnets, and in our tests on 54 other crystals with direct gaps over 1.2 eV, it missed the refractive index measured below the gap by 3% on average."}, "notes": ["In a magnet one shift for all transitions is crude, and those within an ion's own shell, which colour many such crystals, are missing.", "The onsets share the error of HSE06's gap. In our tests on 44 magnetic insulators of 3d metals, HSE06 missed the measured gap, mostly an edge of absorption, by 0.7 eV on average, and was usually too wide.", "The remaining notes are on the crystal's structure and ground state.", "In our tests on oxides, the gap in r²SCAN with a U missed measured ones by 0.5 eV on average, and was about as often too wide as too narrow.", "r²SCAN+U can choose the wrong magnetic order, or give one to a crystal that really has none."], "caution": "The crystal's structure or ground state is in some doubt; see the notes after the results.", "structure": {"cell": {"a": 5.54, "b": 8.386, "c": 14.119, "beta": 112.02}, "sites": [["Sr", "4e", 0.0101, 0.1708, 0.22], ["Co", "4e", 0.276, 0.6424, 0.6073], ["As", "4e", 0.3388, 0.1961, 0.0144], ["As", "4e", 0.4183, 0.0241, 0.6636], ["O", "4e", 0.0977, 0.1746, 0.9003], ["O", "4e", 0.1757, 0.0472, 0.7041], ["O", "4e", 0.2724, 0.0996, 0.1068], ["O", "4e", 0.3068, 0.6182, 0.7646], ["O", "4e", 0.3175, 0.1001, 0.5388], ["O", "4e", 0.3544, 0.6558, 0.4746], ["O", "4e", 0.501, 0.6651, 0.1539]], "relaxed_in": "r²SCAN+U (U = 2.3 eV on Co)", "starting_structure": "a measured one from the Crystallography Open Database"}, "values": {"refractive_index_at_long_wavelengths": 1.76, "electronic_permittivity": 3.09, "refractive_index_at_589_nm": 1.78, "refractive_index_at_589_nm_by_polarisation": {"along b": 1.77, "nearly perpendicular to the ab plane": 1.78, "at 5° from a": 1.8}, "birefringence_at_long_wavelengths": 0.024, "birefringence_at_589_nm": 0.025, "abbe_number": 44, "onset_of_direct_absorption_at_1_per_μm_eV": 4.7, "onset_above_band_gap_eV": 0.48, "onset_of_direct_absorption_at_10_per_μm_eV": 5.87, "direct_absorption_at_589_nm_per_μm": 0, "efficiency_of_an_ideal_solar_cell_0.5_μm_thick_by_direct_absorption_percent": 0.0}, "ground_state": {"method": "r²SCAN+U", "program": "dft", "energy_above_hull_meV_per_atom": 0, "magnetic_order": "antiferromagnetic", "kind_of_order_is_decided_in_this_method": false}, "notes_on_the_results": {"notes": ["Every transition is moved up by 0.91 eV, which makes the least direct gap 4.22 eV, as in HSE06. That is also its band gap.", "The transition across r²SCAN+U's least direct gap, at Γ, is forbidden or nearly so: its Kane energy 2|p|²/m is under 0.01 eV. The first transition at that point whose mean Kane energy is 1 eV or more lies 1.44 eV higher.", "Direct absorption that is under 1 per μm, but can still matter in a thick piece, begins at the least direct gap of 4.22 eV.", "Some polarisation reaches 1 per μm at 4.65 eV, and at 5.08 eV all of them do, a spread of 0.43 eV. The first polarisation lies at 13° from a and the last at 40° from a, 53° apart. In between, the strongest absorption falls back to 0.58 per μm, at 4.88 eV.", "The remaining notes are on the crystal's structure and ground state.", "The magnetic order is undecided, since the lowest states are too close to rank with confidence.", "The gap depends on the order: in r²SCAN+U and on the same k-points, another state, with a net moment of 1.5 μB per formula unit, has a gap that is 0.07 eV narrower."]}, "run_times": {"this_property": ["HSE06 single point with band energies (44 atoms, 18 k-points, bands at 6 k-points, spin-polarised): 5.2 min on 32 vCPUs (AMD EPYC).", "r²SCAN+U single point with independent-particle optics, 2 runs (44 atoms, 60 k-points, spin-polarised): 5.7 min (1 k-point for the optics, 109 empty bands) and 70 min (170 empty bands) on 16 vCPUs (AMD EPYC).", "Together these used 23 vCPU-hours."]}}